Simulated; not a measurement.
{"series": "the step X• + H₂O → X–OH + H (X is the site's own atom), at the dangling bonds in a stack of SiO₂ on relaxed Si₀.₇₅Ge₀.₂₅(001)", "what_changes": "the site", "about": "These values are gathered from the members' own records, and the series may have further members that aren't given here. A pair of members is compared in the methods that have both. The methods disagree on it if two put it in opposite orders, each by more than any stated margin, and it's otherwise too close to tell if one is within that margin. Signs are counted likewise. A percentage is null where the mean size is within the margin. Agreement between methods doesn't show that they're right.", "quantities": [{"quantity": "the barrier from the start, in eV", "methods_and_checks": ["Plane-wave PAW DFT, with waves that fade out about a cutoff of 510 eV and end at 561, the one k-point (¼, ¼, ¼) and 0.01 eV of Gaussian smearing. A learned potential proposed each route, and r²SCAN and HSE06 each relaxed its ends and its elastic band, unless a member's note says otherwise. The other hybrids are single points on HSE06's path, and the other functionals on r²SCAN's. Each member has its own lowest route, so the partner atoms can differ, as well as what the series changes. A route has a start and an end. Each is this route's own local minimum, with the reactants or the products side by side, and their lowest form can lie well under it. A site alone was relaxed once from the clean stack's structure, with no search for lower forms. Against 10 measured activation energies of H₂'s reaction with dangling bonds and of the H's loss, with zero-point terms, HSE06 was 0.35 eV off on average (16% of their size). That missed our marks, but beat predicting no change between like cases. The others' mean misses were: HISS 0.36 eV (17%), r²SCAN 0.39 eV (18%). At the Si and Ge of a channel, its barriers counted from H₂ in the gas were on average 0.33 eV too low (21%), and its energies to free an H atom 0.48 eV too high (18%). Some of the measured barriers count from H₂ dissolved in the oxide, which could move that first error by 0.1 eV (6%) either way. Those are all in Si, SiGe, SiC or SiO₂, and no other material's, passivant's or step's energy was checked. On SiO₂ on relaxed Si₀.₇₅Ge₀.₂₅(001): The alloy's order has two planes of pure Si and two of half Ge in turn, which a trend with depth will follow."], "members": [{"member": "a dangling bond on Ge, backed by three Si, at H109, 0.5 Å into the Si₀.₇₅Ge₀.₂₅ from interface 2, relaxed Si₀.₇₅Ge₀.₂₅(001) under SiO₂", "note": "In HSE06 and r²SCAN the H that is given off ends bonded to Si15, and not as a free atom. In HSE06 the program warned that an end may lie above its minimum, which would make the barrier from it too low. In HSE06 the path dips at least 0.15 eV under its start on that side of the top, so the barrier from that dip is higher. In r²SCAN another route's start, with the reactants placed otherwise, lies 0.15 eV under this one's, so the barrier from there is that much higher.", "HSE06": 1.02, "HISS": 1.11, "LC-ωPBE": 1.01, "r²SCAN": 0.94, "r²SCAN+rVV10": 0.94, "RPBE": 0.95}, {"member": "a dangling bond on Ge, backed by three Si, at H112, 0.5 Å into the Si₀.₇₅Ge₀.₂₅ from interface 2, relaxed Si₀.₇₅Ge₀.₂₅(001) under SiO₂", "note": "In HSE06 and r²SCAN the H that is given off ends bonded to Si14, and not as a free atom. In r²SCAN the program warned that an end may lie above its minimum, which would make the barrier from it too low. In r²SCAN another route's end, with the products placed otherwise, lies 0.13 eV under this one's, so the barrier from there is that much higher.", "HSE06": 1.92, "HISS": 2.08, "LC-ωPBE": 2.07, "r²SCAN": 1.78, "r²SCAN+rVV10": 1.78, "RPBE": 1.87}, {"member": "a dangling bond on Ge, backed by two Si and one Ge, at H106, 0.9 Å into the Si₀.₇₅Ge₀.₂₅ from interface 1, relaxed Si₀.₇₅Ge₀.₂₅(001) under SiO₂", "note": "In HSE06 and r²SCAN the H that is given off ends bonded to Si97, and not as a free atom. In HSE06 the program warned that an end may lie above its minimum, which would make the barrier from it too low.", "HSE06": 0.9, "HISS": 0.97, "LC-ωPBE": 0.96, "r²SCAN": 0.8, "r²SCAN+rVV10": 0.81, "RPBE": 0.78}, {"member": "a dangling bond on Ge, backed by two Si and one Ge, at H107, 1.4 Å into the Si₀.₇₅Ge₀.₂₅ from interface 1, relaxed Si₀.₇₅Ge₀.₂₅(001) under SiO₂", "note": "In HSE06 the step between the relaxed ends differs from its name, as Si117–O213 also forms. In HSE06 and r²SCAN the H that is given off ends bonded to Si92, and not as a free atom. In HSE06 the path passes a well of at least 0.40 eV, so it is more than one step, and only one of its tops was climbed. In r²SCAN the path passes a well of at least 0.43 eV, so it is more than one step, and only one of its tops was climbed. In r²SCAN another route's end, with the products placed otherwise, lies 0.14 eV under this one's, so the barrier from there is that much higher. The two paths differ in whether Si117–O213 changes, so some of the functionals' spread may come from that.", "HSE06": 1.75, "HISS": 1.97, "LC-ωPBE": 1.91, "r²SCAN": 1.64, "r²SCAN+rVV10": 1.63, "RPBE": 1.41}], "agreement": {"margin": 0.05, "all methods": {"on_each_member's_sign": {"agree": 4, "disagree": 0}, "on_each_pair's_order": {"agree": 5, "disagree": 0, "too_close_to_tell": 1}}, "HISS against HSE06": {"on_each_member's_sign": {"agree": 4, "disagree": 0}, "on_each_pair's_order": {"agree": 6, "disagree": 0}, "mean_difference": 0.135, "mean_absolute_difference_as_percent_of_the_mean_size": 9.7, "mean_absolute_difference_in_changes_between_members_as_percent_of_their_mean_size": 13.7}, "LC-ωPBE against HSE06": {"on_each_member's_sign": {"agree": 4, "disagree": 0}, "on_each_pair's_order": {"agree": 5, "disagree": 0, "too_close_to_tell": 1}, "mean_difference": 0.09, "mean_absolute_difference_as_percent_of_the_mean_size": 6.8, "mean_absolute_difference_in_changes_between_members_as_percent_of_their_mean_size": 15.8}, "r²SCAN against HSE06": {"on_each_member's_sign": {"agree": 4, "disagree": 0}, "on_each_pair's_order": {"agree": 6, "disagree": 0}, "mean_difference": -0.108, "mean_absolute_difference_as_percent_of_the_mean_size": 7.7, "mean_absolute_difference_in_changes_between_members_as_percent_of_their_mean_size": 5.0}, "r²SCAN+rVV10 against HSE06": {"on_each_member's_sign": {"agree": 4, "disagree": 0}, "on_each_pair's_order": {"agree": 6, "disagree": 0}, "mean_difference": -0.108, "mean_absolute_difference_as_percent_of_the_mean_size": 7.7, "mean_absolute_difference_in_changes_between_members_as_percent_of_their_mean_size": 5.5}, "RPBE against HSE06": {"on_each_member's_sign": {"agree": 4, "disagree": 0}, "on_each_pair's_order": {"agree": 6, "disagree": 0}, "mean_difference": -0.145, "mean_absolute_difference_as_percent_of_the_mean_size": 10.4, "mean_absolute_difference_in_changes_between_members_as_percent_of_their_mean_size": 24.3}}}, {"quantity": "the reverse barrier, in eV", "methods_and_checks": ["Plane-wave PAW DFT, with waves that fade out about a cutoff of 510 eV and end at 561, the one k-point (¼, ¼, ¼) and 0.01 eV of Gaussian smearing. A learned potential proposed each route, and r²SCAN and HSE06 each relaxed its ends and its elastic band, unless a member's note says otherwise. The other hybrids are single points on HSE06's path, and the other functionals on r²SCAN's. Each member has its own lowest route, so the partner atoms can differ, as well as what the series changes. A route has a start and an end. Each is this route's own local minimum, with the reactants or the products side by side, and their lowest form can lie well under it. A site alone was relaxed once from the clean stack's structure, with no search for lower forms. Against 10 measured activation energies of H₂'s reaction with dangling bonds and of the H's loss, with zero-point terms, HSE06 was 0.35 eV off on average (16% of their size). That missed our marks, but beat predicting no change between like cases. The others' mean misses were: HISS 0.36 eV (17%), r²SCAN 0.39 eV (18%). At the Si and Ge of a channel, its barriers counted from H₂ in the gas were on average 0.33 eV too low (21%), and its energies to free an H atom 0.48 eV too high (18%). Some of the measured barriers count from H₂ dissolved in the oxide, which could move that first error by 0.1 eV (6%) either way. Those are all in Si, SiGe, SiC or SiO₂, and no other material's, passivant's or step's energy was checked. On SiO₂ on relaxed Si₀.₇₅Ge₀.₂₅(001): The alloy's order has two planes of pure Si and two of half Ge in turn, which a trend with depth will follow."], "members": [{"member": "a dangling bond on Ge, backed by three Si, at H109, 0.5 Å into the Si₀.₇₅Ge₀.₂₅ from interface 2, relaxed Si₀.₇₅Ge₀.₂₅(001) under SiO₂", "note": "In HSE06 and r²SCAN the H that is given off ends bonded to Si15, and not as a free atom. In HSE06 the program warned that an end may lie above its minimum, which would make the barrier from it too low. In HSE06 the path dips at least 0.15 eV under its start on that side of the top, so the barrier from that dip is higher. In r²SCAN another route's start, with the reactants placed otherwise, lies 0.15 eV under this one's, so the barrier from there is that much higher.", "HSE06": 0.69, "HISS": 0.87, "LC-ωPBE": 0.91, "r²SCAN": 0.68, "r²SCAN+rVV10": 0.67, "RPBE": 0.58}, {"member": "a dangling bond on Ge, backed by three Si, at H112, 0.5 Å into the Si₀.₇₅Ge₀.₂₅ from interface 2, relaxed Si₀.₇₅Ge₀.₂₅(001) under SiO₂", "note": "In HSE06 and r²SCAN the H that is given off ends bonded to Si14, and not as a free atom. In r²SCAN the program warned that an end may lie above its minimum, which would make the barrier from it too low. In r²SCAN another route's end, with the products placed otherwise, lies 0.13 eV under this one's, so the barrier from there is that much higher.", "HSE06": 0.54, "HISS": 0.64, "LC-ωPBE": 0.69, "r²SCAN": 0.53, "r²SCAN+rVV10": 0.53, "RPBE": 0.48}, {"member": "a dangling bond on Ge, backed by two Si and one Ge, at H106, 0.9 Å into the Si₀.₇₅Ge₀.₂₅ from interface 1, relaxed Si₀.₇₅Ge₀.₂₅(001) under SiO₂", "note": "In HSE06 and r²SCAN the H that is given off ends bonded to Si97, and not as a free atom. In HSE06 the program warned that an end may lie above its minimum, which would make the barrier from it too low.", "HSE06": 0.7, "HISS": 0.84, "LC-ωPBE": 0.87, "r²SCAN": 0.7, "r²SCAN+rVV10": 0.69, "RPBE": 0.59}, {"member": "a dangling bond on Ge, backed by two Si and one Ge, at H107, 1.4 Å into the Si₀.₇₅Ge₀.₂₅ from interface 1, relaxed Si₀.₇₅Ge₀.₂₅(001) under SiO₂", "note": "In HSE06 the step between the relaxed ends differs from its name, as Si117–O213 also forms. In HSE06 and r²SCAN the H that is given off ends bonded to Si92, and not as a free atom. In HSE06 the path passes a well of at least 0.40 eV, so it is more than one step, and only one of its tops was climbed. In r²SCAN the path passes a well of at least 0.43 eV, so it is more than one step, and only one of its tops was climbed. In r²SCAN another route's end, with the products placed otherwise, lies 0.14 eV under this one's, so the barrier from there is that much higher. The two paths differ in whether Si117–O213 changes, so some of the functionals' spread may come from that.", "HSE06": 0.93, "HISS": 1.15, "LC-ωPBE": 1.22, "r²SCAN": 0.84, "r²SCAN+rVV10": 0.84, "RPBE": 0.61}], "agreement": {"margin": 0.05, "all methods": {"on_each_member's_sign": {"agree": 4, "disagree": 0}, "on_each_pair's_order": {"agree": 3, "disagree": 0, "too_close_to_tell": 3}}, "HISS against HSE06": {"on_each_member's_sign": {"agree": 4, "disagree": 0}, "on_each_pair's_order": {"agree": 5, "disagree": 0, "too_close_to_tell": 1}, "mean_difference": 0.16, "mean_absolute_difference_as_percent_of_the_mean_size": 22.4, "mean_absolute_difference_in_changes_between_members_as_percent_of_their_mean_size": 33.9}, "LC-ωPBE against HSE06": {"on_each_member's_sign": {"agree": 4, "disagree": 0}, "on_each_pair's_order": {"agree": 5, "disagree": 0, "too_close_to_tell": 1}, "mean_difference": 0.207, "mean_absolute_difference_as_percent_of_the_mean_size": 29.0, "mean_absolute_difference_in_changes_between_members_as_percent_of_their_mean_size": 39.8}, "r²SCAN against HSE06": {"on_each_member's_sign": {"agree": 4, "disagree": 0}, "on_each_pair's_order": {"agree": 5, "disagree": 0, "too_close_to_tell": 1}, "mean_difference": -0.0275, "mean_absolute_difference_as_percent_of_the_mean_size": 3.8, "mean_absolute_difference_in_changes_between_members_as_percent_of_their_mean_size": 22.9}, "r²SCAN+rVV10 against HSE06": {"on_each_member's_sign": {"agree": 4, "disagree": 0}, "on_each_pair's_order": {"agree": 5, "disagree": 0, "too_close_to_tell": 1}, "mean_difference": -0.0325, "mean_absolute_difference_as_percent_of_the_mean_size": 4.5, "mean_absolute_difference_in_changes_between_members_as_percent_of_their_mean_size": 21.2}, "RPBE against HSE06": {"on_each_member's_sign": {"agree": 4, "disagree": 0}, "on_each_pair's_order": {"agree": 3, "disagree": 0, "too_close_to_tell": 3}, "mean_difference": -0.15, "mean_absolute_difference_as_percent_of_the_mean_size": 21.0, "mean_absolute_difference_in_changes_between_members_as_percent_of_their_mean_size": 66.1}}}, {"quantity": "the reaction energy, in eV", "methods_and_checks": ["Plane-wave PAW DFT, with waves that fade out about a cutoff of 510 eV and end at 561, the one k-point (¼, ¼, ¼) and 0.01 eV of Gaussian smearing. A learned potential proposed each route, and r²SCAN and HSE06 each relaxed its ends and its elastic band, unless a member's note says otherwise. The other hybrids are single points on HSE06's path, and the other functionals on r²SCAN's. Each member has its own lowest route, so the partner atoms can differ, as well as what the series changes. A route has a start and an end. Each is this route's own local minimum, with the reactants or the products side by side, and their lowest form can lie well under it. A site alone was relaxed once from the clean stack's structure, with no search for lower forms. Against 10 measured activation energies of H₂'s reaction with dangling bonds and of the H's loss, with zero-point terms, HSE06 was 0.35 eV off on average (16% of their size). That missed our marks, but beat predicting no change between like cases. The others' mean misses were: HISS 0.36 eV (17%), r²SCAN 0.39 eV (18%). At the Si and Ge of a channel, its barriers counted from H₂ in the gas were on average 0.33 eV too low (21%), and its energies to free an H atom 0.48 eV too high (18%). Some of the measured barriers count from H₂ dissolved in the oxide, which could move that first error by 0.1 eV (6%) either way. Those are all in Si, SiGe, SiC or SiO₂, and no other material's, passivant's or step's energy was checked. On SiO₂ on relaxed Si₀.₇₅Ge₀.₂₅(001): The alloy's order has two planes of pure Si and two of half Ge in turn, which a trend with depth will follow."], "members": [{"member": "a dangling bond on Ge, backed by three Si, at H109, 0.5 Å into the Si₀.₇₅Ge₀.₂₅ from interface 2, relaxed Si₀.₇₅Ge₀.₂₅(001) under SiO₂", "note": "In HSE06 and r²SCAN the H that is given off ends bonded to Si15, and not as a free atom. In HSE06 the program warned that an end may lie above its minimum, which would make the barrier from it too low. In HSE06 the path dips at least 0.15 eV under its start on that side of the top, so the barrier from that dip is higher. In r²SCAN another route's start, with the reactants placed otherwise, lies 0.15 eV under this one's, so the barrier from there is that much higher.", "HSE06": 0.33, "HISS": 0.24, "LC-ωPBE": 0.1, "r²SCAN": 0.26, "r²SCAN+rVV10": 0.28, "RPBE": 0.38}, {"member": "a dangling bond on Ge, backed by three Si, at H112, 0.5 Å into the Si₀.₇₅Ge₀.₂₅ from interface 2, relaxed Si₀.₇₅Ge₀.₂₅(001) under SiO₂", "note": "In HSE06 and r²SCAN the H that is given off ends bonded to Si14, and not as a free atom. In r²SCAN the program warned that an end may lie above its minimum, which would make the barrier from it too low. In r²SCAN another route's end, with the products placed otherwise, lies 0.13 eV under this one's, so the barrier from there is that much higher.", "HSE06": 1.38, "HISS": 1.44, "LC-ωPBE": 1.39, "r²SCAN": 1.25, "r²SCAN+rVV10": 1.25, "RPBE": 1.4}, {"member": "a dangling bond on Ge, backed by two Si and one Ge, at H106, 0.9 Å into the Si₀.₇₅Ge₀.₂₅ from interface 1, relaxed Si₀.₇₅Ge₀.₂₅(001) under SiO₂", "note": "In HSE06 and r²SCAN the H that is given off ends bonded to Si97, and not as a free atom. In HSE06 the program warned that an end may lie above its minimum, which would make the barrier from it too low.", "HSE06": 0.2, "HISS": 0.13, "LC-ωPBE": 0.09, "r²SCAN": 0.1, "r²SCAN+rVV10": 0.13, "RPBE": 0.19}, {"member": "a dangling bond on Ge, backed by two Si and one Ge, at H107, 1.4 Å into the Si₀.₇₅Ge₀.₂₅ from interface 1, relaxed Si₀.₇₅Ge₀.₂₅(001) under SiO₂", "note": "In HSE06 the step between the relaxed ends differs from its name, as Si117–O213 also forms. In HSE06 and r²SCAN the H that is given off ends bonded to Si92, and not as a free atom. In HSE06 the path passes a well of at least 0.40 eV, so it is more than one step, and only one of its tops was climbed. In r²SCAN the path passes a well of at least 0.43 eV, so it is more than one step, and only one of its tops was climbed. In r²SCAN another route's end, with the products placed otherwise, lies 0.14 eV under this one's, so the barrier from there is that much higher. The two paths differ in whether Si117–O213 changes, so some of the functionals' spread may come from that.", "HSE06": 0.81, "HISS": 0.82, "LC-ωPBE": 0.7, "r²SCAN": 0.79, "r²SCAN+rVV10": 0.8, "RPBE": 0.8}], "agreement": {"margin": 0.05, "all methods": {"on_each_member's_sign": {"agree": 4, "disagree": 0}, "on_each_pair's_order": {"agree": 5, "disagree": 0, "too_close_to_tell": 1}}, "HISS against HSE06": {"on_each_member's_sign": {"agree": 4, "disagree": 0}, "on_each_pair's_order": {"agree": 6, "disagree": 0}, "mean_difference": -0.0225, "mean_absolute_difference_as_percent_of_the_mean_size": 8.5, "mean_absolute_difference_in_changes_between_members_as_percent_of_their_mean_size": 13.2}, "LC-ωPBE against HSE06": {"on_each_member's_sign": {"agree": 4, "disagree": 0}, "on_each_pair's_order": {"agree": 5, "disagree": 0, "too_close_to_tell": 1}, "mean_difference": -0.11, "mean_absolute_difference_as_percent_of_the_mean_size": 16.9, "mean_absolute_difference_in_changes_between_members_as_percent_of_their_mean_size": 17.9}, "r²SCAN against HSE06": {"on_each_member's_sign": {"agree": 4, "disagree": 0}, "on_each_pair's_order": {"agree": 6, "disagree": 0}, "mean_difference": -0.08, "mean_absolute_difference_as_percent_of_the_mean_size": 11.8, "mean_absolute_difference_in_changes_between_members_as_percent_of_their_mean_size": 9.0}, "r²SCAN+rVV10 against HSE06": {"on_each_member's_sign": {"agree": 4, "disagree": 0}, "on_each_pair's_order": {"agree": 6, "disagree": 0}, "mean_difference": -0.065, "mean_absolute_difference_as_percent_of_the_mean_size": 9.6, "mean_absolute_difference_in_changes_between_members_as_percent_of_their_mean_size": 9.5}, "RPBE against HSE06": {"on_each_member's_sign": {"agree": 4, "disagree": 0}, "on_each_pair's_order": {"agree": 6, "disagree": 0}, "mean_difference": 0.0125, "mean_absolute_difference_as_percent_of_the_mean_size": 3.3, "mean_absolute_difference_in_changes_between_members_as_percent_of_their_mean_size": 5.2}}}, {"quantity": "the top's height over the separated reactants, with the site neutral, any molecule in the gas and any carrier at the band edge of Si₀.₇₅Ge₀.₂₅, in eV", "methods_and_checks": ["Plane-wave PAW DFT, with waves that fade out about a cutoff of 510 eV and end at 561, the one k-point (¼, ¼, ¼) and 0.01 eV of Gaussian smearing. A learned potential proposed each route, and r²SCAN and HSE06 each relaxed its ends and its elastic band, unless a member's note says otherwise. The other hybrids are single points on HSE06's path, and the other functionals on r²SCAN's. Each member has its own lowest route, so the partner atoms can differ, as well as what the series changes. A route has a start and an end. Each is this route's own local minimum, with the reactants or the products side by side, and their lowest form can lie well under it. A site alone was relaxed once from the clean stack's structure, with no search for lower forms. Against 10 measured activation energies of H₂'s reaction with dangling bonds and of the H's loss, with zero-point terms, HSE06 was 0.35 eV off on average (16% of their size). That missed our marks, but beat predicting no change between like cases. The others' mean misses were: HISS 0.36 eV (17%), r²SCAN 0.39 eV (18%). At the Si and Ge of a channel, its barriers counted from H₂ in the gas were on average 0.33 eV too low (21%), and its energies to free an H atom 0.48 eV too high (18%). Some of the measured barriers count from H₂ dissolved in the oxide, which could move that first error by 0.1 eV (6%) either way. Those are all in Si, SiGe, SiC or SiO₂, and no other material's, passivant's or step's energy was checked. On SiO₂ on relaxed Si₀.₇₅Ge₀.₂₅(001): The alloy's order has two planes of pure Si and two of half Ge in turn, which a trend with depth will follow."], "members": [{"member": "a dangling bond on Ge, backed by three Si, at H109, 0.5 Å into the Si₀.₇₅Ge₀.₂₅ from interface 2, relaxed Si₀.₇₅Ge₀.₂₅(001) under SiO₂", "note": "In HSE06 and r²SCAN the H that is given off ends bonded to Si15, and not as a free atom. In HSE06 the program warned that an end may lie above its minimum, which would make the barrier from it too low. In HSE06 the path dips at least 0.15 eV under its start on that side of the top, so the barrier from that dip is higher. In r²SCAN another route's start, with the reactants placed otherwise, lies 0.15 eV under this one's, so the barrier from there is that much higher.", "HSE06": 1.18, "HISS": 1.27, "LC-ωPBE": 1.24, "r²SCAN": 0.89, "r²SCAN+rVV10": 0.69, "RPBE": 1.46}, {"member": "a dangling bond on Ge, backed by three Si, at H112, 0.5 Å into the Si₀.₇₅Ge₀.₂₅ from interface 2, relaxed Si₀.₇₅Ge₀.₂₅(001) under SiO₂", "note": "In HSE06 and r²SCAN the H that is given off ends bonded to Si14, and not as a free atom. In r²SCAN the program warned that an end may lie above its minimum, which would make the barrier from it too low. In r²SCAN another route's end, with the products placed otherwise, lies 0.13 eV under this one's, so the barrier from there is that much higher.", "HSE06": 1.81, "HISS": 1.95, "LC-ωPBE": 2.01, "r²SCAN": 1.54, "r²SCAN+rVV10": 1.35, "RPBE": 2.01}, {"member": "a dangling bond on Ge, backed by two Si and one Ge, at H106, 0.9 Å into the Si₀.₇₅Ge₀.₂₅ from interface 1, relaxed Si₀.₇₅Ge₀.₂₅(001) under SiO₂", "note": "In HSE06 and r²SCAN the H that is given off ends bonded to Si97, and not as a free atom. In HSE06 the program warned that an end may lie above its minimum, which would make the barrier from it too low.", "HSE06": 1.18, "HISS": 1.27, "LC-ωPBE": 1.32, "r²SCAN": 0.88, "r²SCAN+rVV10": 0.68, "RPBE": 1.41}, {"member": "a dangling bond on Ge, backed by two Si and one Ge, at H107, 1.4 Å into the Si₀.₇₅Ge₀.₂₅ from interface 1, relaxed Si₀.₇₅Ge₀.₂₅(001) under SiO₂", "note": "In HSE06 the step between the relaxed ends differs from its name, as Si117–O213 also forms. In HSE06 and r²SCAN the H that is given off ends bonded to Si92, and not as a free atom. In HSE06 the path passes a well of at least 0.40 eV, so it is more than one step, and only one of its tops was climbed. In r²SCAN the path passes a well of at least 0.43 eV, so it is more than one step, and only one of its tops was climbed. In r²SCAN another route's end, with the products placed otherwise, lies 0.14 eV under this one's, so the barrier from there is that much higher. The two paths differ in whether Si117–O213 changes, so some of the functionals' spread may come from that.", "HSE06": 2.04, "HISS": 2.18, "LC-ωPBE": 2.2, "r²SCAN": 1.72, "r²SCAN+rVV10": 1.51, "RPBE": 2.29}], "agreement": {"margin": 0.05, "all methods": {"on_each_member's_sign": {"agree": 4, "disagree": 0}, "on_each_pair's_order": {"agree": 5, "disagree": 0, "too_close_to_tell": 1}}, "HISS against HSE06": {"on_each_member's_sign": {"agree": 4, "disagree": 0}, "on_each_pair's_order": {"agree": 5, "disagree": 0, "too_close_to_tell": 1}, "mean_difference": 0.115, "mean_absolute_difference_as_percent_of_the_mean_size": 7.4, "mean_absolute_difference_in_changes_between_members_as_percent_of_their_mean_size": 6.2}, "LC-ωPBE against HSE06": {"on_each_member's_sign": {"agree": 4, "disagree": 0}, "on_each_pair's_order": {"agree": 5, "disagree": 0, "too_close_to_tell": 1}, "mean_difference": 0.14, "mean_absolute_difference_as_percent_of_the_mean_size": 9.0, "mean_absolute_difference_in_changes_between_members_as_percent_of_their_mean_size": 13.7}, "r²SCAN against HSE06": {"on_each_member's_sign": {"agree": 4, "disagree": 0}, "on_each_pair's_order": {"agree": 5, "disagree": 0, "too_close_to_tell": 1}, "mean_difference": -0.295, "mean_absolute_difference_as_percent_of_the_mean_size": 19.0, "mean_absolute_difference_in_changes_between_members_as_percent_of_their_mean_size": 5.0}, "r²SCAN+rVV10 against HSE06": {"on_each_member's_sign": {"agree": 4, "disagree": 0}, "on_each_pair's_order": {"agree": 5, "disagree": 0, "too_close_to_tell": 1}, "mean_difference": -0.495, "mean_absolute_difference_as_percent_of_the_mean_size": 31.9, "mean_absolute_difference_in_changes_between_members_as_percent_of_their_mean_size": 6.9}, "RPBE against HSE06": {"on_each_member's_sign": {"agree": 4, "disagree": 0}, "on_each_pair's_order": {"agree": 5, "disagree": 0, "too_close_to_tell": 1}, "mean_difference": 0.24, "mean_absolute_difference_as_percent_of_the_mean_size": 15.5, "mean_absolute_difference_in_changes_between_members_as_percent_of_their_mean_size": 8.1}}}]}